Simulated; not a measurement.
{"formula": "Ti2Pt9Ga", "space_group": "P4/mmm", "property": "orbital make-up of the electronic states", "method": {"name": "r²SCAN, with Löwdin's projections of the states", "program": "our DFT code", "known_error": "In our tests on 61 crystals, our DFT code and VASP agreed within 0.05 eV on a centre and 1 point on a share nine times in ten, but another choice of orbitals often changes a share by 10 to 60% of itself, and typically moves a centre by 0.1 eV, or by 0.3 for an early metal's d and 0.7 for a metal's p."}, "notes": ["Our DFT code projects the states on free atoms' orbitals, made orthogonal by Löwdin's method, and our own script averages over energy, so counts and shares are approximate.", "A shell's centre is the mean energy of the middle 80% of its filled states, over all its element's atoms, and its marks are the means around their 10% and 90% points. Its count includes its share of the bonds, so a formally empty shell has one too.", "Energies are from the Fermi level, and states are counted down to −12 eV, or −17 for Ti 3d, Ga 4s and Ga 4p. A shell may have gaps between its marks, so its centre is a mean and needn't be a level. Weight in a distant band can pull a mark far out, and the centre too.", "Densities of states are of both spins, and are converged to about 5%, except beside narrow peaks and in dips. Those at the Fermi level are averaged over about 0.1 eV, so beside a steep edge they take in its tail.", "The rest of the states lies in shells that aren't named, such as most elements' outer s, or in no orbital, as between the atoms. Most metals' empty p shells aren't projected on, so their neighbours' counts and shares take in part of that weight.", "These states are calculated without spin–orbit coupling, which would split Pt 5d."], "values": {"filled_shells": {"Ti 3d": {"electrons_per_atom": 2.7, "centre_eV": -3.27, "lower_mark_eV": -6.3, "upper_mark_eV": -1.0}, "Pt 5d": {"electrons_per_atom": 8.9, "centre_eV": -3.82, "lower_mark_eV": -6.3, "upper_mark_eV": -1.3}, "Ga 4s": {"electrons_per_atom": 1.3, "centre_eV": -7.07, "lower_mark_eV": -9.9, "upper_mark_eV": -1.4}, "Ga 4p": {"electrons_per_atom": 2.2, "centre_eV": -5.04, "lower_mark_eV": -8.0, "upper_mark_eV": -1.6}}, "states_at_the_fermi_level_per_eV_per_atom": 0.36, "mean_states_per_eV_per_atom_in_ranges_from_the_fermi_level": {"−1.5 to 0 eV": 0.65, "−0.3 to 0 eV": 0.54, "0 to 0.3 eV": 0.27, "0 to 1.5 eV": 0.9}, "shares_at_the_fermi_level_percent": {"Pt 5d": 88, "Ti 3d": 6, "Ga 4p": 2, "the rest": 4}, "states_at_the_fermi_level_per_eV_per_atom_of_its_element": {"Ti 3d": 0.12, "Pt 5d": 0.42, "Ga 4s": 0.013, "Ga 4p": 0.075}}, "structure": {"cell": {"a": 3.917, "c": 11.746}, "sites": [["Ti", "2g", 0, 0, 0.3303], ["Pt", "1c", 0.5, 0.5, 0], ["Pt", "2e", 0, 0.5, 0.5], ["Pt", "2h", 0.5, 0.5, 0.3346], ["Pt", "4i", 0, 0.5, 0.1703], ["Ga", "1a", 0, 0, 0]], "relaxed_in": "r²SCAN", "starting_structure": "a calculated one from the Alexandria database"}, "ground_state": {"method": "r²SCAN", "program": "our DFT code", "energy_above_hull_meV_per_atom": 0, "magnetic_order": "none"}, "notes_on_the_results": {"notes": ["Within 1.5 eV of the Fermi level the density of states, per eV and atom and averaged over about 0.1 eV, is highest (1.55) at +0.85 eV. Within 1.5 eV of the Fermi level it is lowest (0.14) at +0.40 eV."]}, "run_times": {"this_property": ["Our DFT code, r²SCAN single point with density of states (12 atoms, 243 k-points, 1,734-point k-mesh for the density of states): 21 s on 16 vCPUs (AMD EPYC)."]}}